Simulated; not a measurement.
{"material": "amorphous Ta₀.₇Si₀.₃O₁.₄₃N₀.₆₁ on InAlAs₂", "family": "amorphous insulators on silicon, germanium and other cubic channels", "design": {"channel": "InAlAs2", "host": "Ta", "guest": "Si", "share": 0.3, "nitrogen": 0.3}, "what": "one periodic stack of amorphous Ta₀.₇Si₀.₃O₁.₄₃N₀.₆₁ and InAlAs₂(001), with two interfaces", "formula": "Al24In24Ta33As40N31O76Si14", "method": "A stack is periodic, with two abrupt interfaces on InAlAs₂(001), and has no native oxide, interlayer, hydrogen or fixed charge. Both of the channel's faces end in Al and In. The insulator has just enough extra anions to take the electrons of the faces' cut bonds. The channel is an unstrained, ordered cell of eight atoms, and not a random alloy. The insulator was melted and quenched between the faces by the learned potential PET-MAD, with every mass set to 25 u, under restraints that keep the channel whole, its back bonds free of anions, the anions apart and the film unpolarised. Then r²SCAN relaxed it for up to about eight steps at one k-point, with the channel's inner planes held, and lined up the two sides by the potentials at their atoms. The insulator's edges are medians over 6 cells of the glass alone, which PET-MAD quenched and r²SCAN relaxed. They are from PBE0 with 1/ε∞ of exact exchange, in one snapshot of PET-MAD's zero-point and 300 K vibrations. The channel's edges are HSE06's at r²SCAN's lattice, with the valence edge raised as spin–orbit coupling raises r²SCAN's. The code is our DFT code, but for the channel's lattice and spin–orbit shift and the glass's ε∞, which are VASP's.", "check_against_measurements": {"summary": "This method failed its check, against internal photoemission from one group on 12 channels and photoemission from seven groups on silicon. Between channels, a change in the insulator's conduction edge over the channel's valence edge was 0.68 eV off (root mean square), where 0.5 was allowed and predicting no change gives 0.70. A change of insulator was 0.69 eV off for electrons, against 0.64, and 0.87 for holes, against 0.92. Without silica, both were about twice as far off as predicting no change. Against internal photoemission, the conduction edges of insulators other than silica lay 0.5 eV too low on silicon, on average, and 0.5 eV too high on germanium. Barriers for holes were 0.7 eV too high on average, and Al₂O₃'s and HfO₂'s on silicon 0.9 to 2.3 eV too high. Nine of the alloy channels weren't compared, SiGe among them. The channel's gap, which the barrier for electrons subtracts, is unchecked, as are the density, the permittivity and the bonds.", "properties": {}}, "caveats": ["The potential feels no long-range field, and it sets where the ions near the interface end up, and so the interface's dipole. Melting eight pairs again in r²SCAN moved their mean barriers by up to 0.7 eV, and the standard errors leave that out.", "A stack has a gap if r²SCAN gives it over 0.3 eV at its one k-point. The others are averaged in, and the mean is unsound if they are the majority.", "By our own rule, a cell is partly crystallised if its cations' strongest Bragg peak is over half a perfect crystal's. Glassy ones have 0.15 to 0.4 of it, and some lie between.", "The hybrid's gaps of these glasses can miss those of real films by about 2 eV either way. Silica's is 9.9 eV against a measured 8.9 (Afanas'ev and Stesmans, 2000)."], "this_stack": {"electron_barrier_ev": 0.711, "hole_barrier_ev": 2.259, "r2scan_gap_at_one_k_point_ev": 1.267}, "mean_of_all_stacks": {"electron_barrier_ev": 0.884, "hole_barrier_ev": 2.088, "percent_with_a_gap": 100.0}, "partly_crystallised": false, "strongest_bragg_peak_of_the_cations": 0.209, "mean_atom_of_the_channel_faces": {"bonds_to_insulator_anions": 2.25, "bonds_to_insulator_cations": 0.312, "bonds_along_the_face": 0.0, "share_with_under_four_bonds": 0.062}, "largest_force_left_ev_angstrom": 0.138, "quench_ps": 13.8, "structure_from_learned_potential": {"lattice_angstrom": [[11.771, 0.0, 0.0], [0.0, 11.771, 0.0], [0.0, 0.0, 32.636]], "sites_fractional": [["Al", 0.1003, 0.0325, 0.4798], ["In", 0.2551, 0.2382, 0.4505], ["Al", 0.9601, 0.466, 0.4491], ["In", 0.2857, 0.7626, 0.4518], ["Al", 0.4972, 0.959, 0.4438], ["In", 0.7534, 0.2481, 0.4302], ["Al", 0.5157, 0.5504, 0.463], ["In", 0.7401, 0.7143, 0.4495], ["As", 0.1057, 0.3595, 0.4086], ["As", 0.4018, 0.1238, 0.4057], ["As", 0.1199, 0.8882, 0.4185], ["As", 0.388, 0.6155, 0.405], ["As", 0.6035, 0.3866, 0.4007], ["As", 0.898, 0.1045, 0.4056], ["As", 0.6224, 0.8512, 0.4019], ["As", 0.8976, 0.6239, 0.4043], ["Al", 0.9918, 0.2398, 0.3601], ["In", 0.2506, 0.0017, 0.3635], ["Al", 0.0061, 0.7595, 0.3635], ["In", 0.2425, 0.4922, 0.3623], ["Al", 0.5041, 0.2537, 0.359], ["In", 0.7506, 0.9999, 0.3605], ["Al", 0.4947, 0.7417, 0.3584], ["In", 0.7515, 0.5008, 0.3599], ["As", 0.1142, 0.125, 0.3156], ["As", 0.3858, 0.375, 0.3156], ["As", 0.1142, 0.625, 0.3156], ["As", 0.3858, 0.875, 0.3156], ["As", 0.6142, 0.125, 0.3156], ["As", 0.8858, 0.375, 0.3156], ["As", 0.6142, 0.625, 0.3156], ["As", 0.8858, 0.875, 0.3156], ["Al", 0.0, 0.0, 0.2705], ["In", 0.25, 0.25, 0.2705], ["Al", 0.0, 0.5, 0.2705], ["In", 0.25, 0.75, 0.2705], ["Al", 0.5, 0.0, 0.2705], ["In", 0.75, 0.25, 0.2705], ["Al", 0.5, 0.5, 0.2705], ["In", 0.75, 0.75, 0.2705], ["As", 0.1142, 0.375, 0.2254], ["As", 0.3858, 0.125, 0.2254], ["As", 0.1142, 0.875, 0.2254], ["As", 0.3858, 0.625, 0.2254], ["As", 0.6142, 0.375, 0.2254], ["As", 0.8858, 0.125, 0.2254], ["As", 0.6142, 0.875, 0.2254], ["As", 0.8858, 0.625, 0.2254], ["Al", 0.0, 0.25, 0.1803], ["In", 0.25, 0.0, 0.1803], ["Al", 0.0, 0.75, 0.1803], ["In", 0.25, 0.5, 0.1803], ["Al", 0.5, 0.25, 0.1803], ["In", 0.75, 0.0, 0.1803], ["Al", 0.5, 0.75, 0.1803], ["In", 0.75, 0.5, 0.1803], ["As", 0.1142, 0.125, 0.1353], ["As", 0.3858, 0.375, 0.1353], ["As", 0.1142, 0.625, 0.1353], ["As", 0.3858, 0.875, 0.1353], ["As", 0.6142, 0.125, 0.1353], ["As", 0.8858, 0.375, 0.1353], ["As", 0.6142, 0.625, 0.1353], ["As", 0.8858, 0.875, 0.1353], ["Al", 0.0004, 0.0011, 0.0898], ["In", 0.2426, 0.2581, 0.0895], ["Al", 0.0076, 0.4946, 0.0889], ["In", 0.2484, 0.7493, 0.0885], ["Al", 0.4913, 0.0116, 0.0914], ["In", 0.7552, 0.2472, 0.089], ["Al", 0.491, 0.5076, 0.0919], ["In", 0.7482, 0.7542, 0.0911], ["As", 0.1214, 0.3804, 0.0371], ["As", 0.3926, 0.1502, 0.0451], ["As", 0.1105, 0.8786, 0.043], ["As", 0.4018, 0.6456, 0.0447], ["As", 0.6088, 0.3776, 0.0503], ["As", 0.8967, 0.128, 0.0424], ["As", 0.6103, 0.8898, 0.0511], ["As", 0.8876, 0.6211, 0.0474], ["Al", 0.0061, 0.2393, 0.9883], ["In", 0.2445, 0.0305, 0.0076], ["Al", 0.9683, 0.7669, 0.0014], ["In", 0.3104, 0.4798, 0.006], ["Al", 0.5001, 0.2904, 0.9935], ["In", 0.7551, 0.9943, 0.0038], ["Al", 0.5346, 0.807, 0.9875], ["In", 0.6963, 0.5519, 0.0139], ["O", 0.2458, 0.3737, 0.663], ["Ta", 0.1599, 0.6676, 0.8105], ["O", 0.6392, 0.7506, 0.6999], ["Si", 0.3406, 0.8998, 0.9327], ["Si", 0.2829, 0.2812, 0.6265], ["O", 0.1979, 0.3328, 0.8225], ["O", 0.9367, 0.5314, 0.6659], ["Si", 0.7937, 0.5003, 0.7537], ["Ta", 0.1258, 0.2967, 0.6916], ["N", 0.6679, 0.567, 0.4737], ["N", 0.0956, 0.3941, 0.7352], ["O", 0.4841, 0.7876, 0.6456], ["N", 0.7576, 0.4144, 0.7159], ["O", 0.2755, 0.7422, 0.654], ["O", 0.53, 0.1703, 0.9648], ["Ta", 0.6603, 0.1398, 0.8446], ["O", 0.0154, 0.1575, 0.4884], ["Ta", 0.6946, 0.42, 0.4985], ["N", 0.4356, 0.3598, 0.8325], ["O", 0.4224, 0.6243, 0.9185], ["N", 0.1419, 0.7246, 0.8668], ["O", 0.9884, 0.3908, 0.8478], ["Ta", 0.9979, 0.2631, 0.6059], ["Ta", 0.3945, 0.0349, 0.5172], ["Si", 0.6097, 0.1299, 0.9282], ["Ta", 0.4458, 0.0809, 0.779], ["N", 0.7081, 0.5418, 0.7948], ["O", 0.2832, 0.0281, 0.9347], ["O", 0.6528, 0.0479, 0.5782], ["N", 0.5549, 0.0132, 0.4916], ["Si", 0.7235, 0.8596, 0.7038], ["O", 0.334, 0.3884, 0.7581], ["O", 0.7971, 0.7906, 0.8035], ["N", 0.9728, 0.2762, 0.6672], ["O", 0.1683, 0.2879, 0.9059], ["O", 0.3892, 0.9495, 0.5638], ["N", 0.1488, 0.2334, 0.6144], ["O", 0.239, 0.0784, 0.4947], ["O", 0.3313, 0.7013, 0.83], ["Ta", 0.3123, 0.0628, 0.6871], ["N", 0.467, 0.179, 0.534], ["O", 0.3289, 0.9626, 0.6421], ["N", 0.6746, 0.2538, 0.4902], ["Si", 0.7644, 0.9251, 0.7899], ["O", 0.8549, 0.8215, 0.7082], ["Si", 0.3874, 0.6401, 0.5339], ["O", 0.8338, 0.8287, 0.9918], ["O", 0.3851, 0.511, 0.5478], ["N", 0.568, 0.7632, 0.813], ["Ta", 0.3769, 0.5425, 0.7427], ["O", 0.3782, 0.9067, 0.4714], ["O", 0.0871, 0.0975, 0.8612], ["Ta", 0.822, 0.2218, 0.9093], ["O", 0.4076, 0.8803, 0.9754], ["O", 0.0275, 0.4821, 0.9214], ["Ta", 0.7228, 0.929, 0.605], ["O", 0.3297, 0.1822, 0.7929], ["O", 0.7994, 0.075, 0.5142], ["O", 0.2072, 0.8108, 0.583], ["O", 0.1053, 0.6065, 0.5736], ["Ta", 0.8718, 0.4719, 0.9422], ["N", 0.6058, 0.5427, 0.8711], ["O", 0.6946, 0.4613, 0.9537], ["O", 0.8994, 0.3509, 0.9784], ["N", 0.6005, 0.6644, 0.9707], ["N", 0.8293, 0.3864, 0.8957], ["N", 0.5659, 0.0461, 0.8881], ["Ta", 0.8534, 0.3944, 0.6703], ["O", 0.7093, 0.5596, 0.6053], ["O", 0.0339, 0.7276, 0.956], ["N", 0.7995, 0.3495, 0.6172], ["Si", 0.773, 0.6791, 0.6013], ["O", 0.0173, 0.721, 0.791], ["O", 0.6986, 0.9286, 0.7462], ["Si", 0.9179, 0.7464, 0.8254], ["O", 0.2562, 0.6838, 0.5179], ["O", 0.4797, 0.553, 0.7858], ["Ta", 0.3582, 0.83, 0.6103], ["Ta", 0.0411, 0.8163, 0.9076], ["N", 0.4357, 0.0615, 0.7229], ["Ta", 0.3001, 0.6977, 0.889], ["Si", 0.503, 0.725, 0.6903], ["Ta", 0.634, 0.1238, 0.5218], ["O", 0.6804, 0.7778, 0.5904], ["N", 0.4136, 0.8492, 0.8911], ["N", 0.8363, 0.1507, 0.8565], ["Si", 0.7299, 0.4335, 0.5851], ["N", 0.0689, 0.9626, 0.9272], ["O", 0.2232, 0.9274, 0.7138], ["Ta", 0.0544, 0.3586, 0.7891], ["O", 0.8443, 0.7156, 0.6408], ["Si", 0.9298, 0.1017, 0.5221], ["Ta", 0.9649, 0.0946, 0.8236], ["Ta", 0.1321, 0.4227, 0.8816], ["Ta", 0.8313, 0.4566, 0.8399], ["O", 0.078, 0.7227, 0.6998], ["Ta", 0.9271, 0.6826, 0.6915], ["O", 0.3534, 0.1842, 0.6511], ["O", 0.6415, 0.8856, 0.9585], ["N", 0.4216, 0.7923, 0.728], ["O", 0.9707, 0.1824, 0.9353], ["O", 0.8623, 0.6131, 0.7377], ["O", 0.0511, 0.7609, 0.5244], ["Ta", 0.4253, 0.7837, 0.7873], ["N", 0.8698, 0.9171, 0.5851], ["N", 0.681, 0.9827, 0.8259], ["O", 0.803, 0.8154, 0.4982], ["N", 0.4534, 0.4241, 0.9682], ["O", 0.829, 0.6297, 0.946], ["O", 0.7007, 0.3444, 0.8268], ["O", 0.4553, 0.6617, 0.4922], ["N", 0.4288, 0.9375, 0.8087], ["Ta", 0.5479, 0.8972, 0.8593], ["O", 0.6226, 0.3943, 0.557], ["O", 0.8725, 0.8373, 0.9148], ["O", 0.0117, 0.4013, 0.5756], ["N", 0.4568, 0.5875, 0.6963], ["Si", 0.1587, 0.7198, 0.5518], ["O", 0.2953, 0.329, 0.5024], ["O", 0.9432, 0.1543, 0.5678], ["Ta", 0.9756, 0.536, 0.5496], ["N", 0.0021, 0.2072, 0.7873], ["O", 0.1243, 0.5211, 0.8188], ["O", 0.8878, 0.9878, 0.7885], ["N", 0.8576, 0.626, 0.849], ["O", 0.1361, 0.1575, 0.9792], ["O", 0.7398, 0.1026, 0.9485], ["O", 0.3569, 0.3285, 0.5896], ["O", 0.7123, 0.9409, 0.6631], ["O", 0.5133, 0.4183, 0.4904], ["Ta", 0.547, 0.5334, 0.9367], ["Ta", 0.684, 0.6642, 0.8377], ["O", 0.8959, 0.4367, 0.7838], ["Ta", 0.7506, 0.774, 0.9401], ["O", 0.2374, 0.802, 0.9314], ["N", 0.257, 0.6636, 0.757], ["O", 0.2443, 0.5324, 0.8915], ["O", 0.6643, 0.7822, 0.8848], ["O", 0.969, 0.8505, 0.8515], ["Ta", 0.1272, 0.1066, 0.9205], ["Si", 0.3272, 0.3196, 0.8027], ["N", 0.6593, 0.2353, 0.8972], ["O", 0.8137, 0.4625, 0.5437], ["O", 0.9994, 0.9735, 0.5175], ["O", 0.4187, 0.7213, 0.5715], ["Ta", 0.5663, 0.4441, 0.824], ["O", 0.8723, 0.6728, 0.5639], ["O", 0.1892, 0.1587, 0.7085], ["Ta", 0.2396, 0.7735, 0.7072], ["Ta", 0.4174, 0.3498, 0.5351], ["Ta", 0.911, 0.838, 0.5365], ["O", 0.0121, 0.5218, 0.4961], ["O", 0.5694, 0.1708, 0.7967], ["O", 0.8373, 0.3947, 0.4639]]}, "structure_after_r2scan": {"lattice_angstrom": [[11.771, 0.0, 0.0], [0.0, 11.771, 0.0], [0.0, 0.0, 32.636]], "sites_fractional": [["Al", 0.1021, 0.0289, 0.4798], ["In", 0.2561, 0.2387, 0.4532], ["Al", 0.9577, 0.4666, 0.4491], ["In", 0.2878, 0.7623, 0.4514], ["Al", 0.4985, 0.9616, 0.4439], ["In", 0.7534, 0.2449, 0.4313], ["Al", 0.5125, 0.5494, 0.4631], ["In", 0.7366, 0.7144, 0.45], ["As", 0.1064, 0.3581, 0.41], ["As", 0.4002, 0.1262, 0.4063], ["As", 0.1216, 0.8859, 0.4189], ["As", 0.3883, 0.6156, 0.4044], ["As", 0.6068, 0.3846, 0.4013], ["As", 0.8988, 0.1045, 0.4063], ["As", 0.6228, 0.8529, 0.4018], ["As", 0.8965, 0.6253, 0.4053], ["Al", 0.9916, 0.24, 0.3604], ["In", 0.2508, 0.0018, 0.364], ["Al", 0.0054, 0.758, 0.3634], ["In", 0.2415, 0.4906, 0.3625], ["Al", 0.5048, 0.2543, 0.359], ["In", 0.7521, 0.0016, 0.3605], ["Al", 0.4957, 0.7431, 0.3584], ["In", 0.752, 0.5017, 0.3601], ["As", 0.1142, 0.125, 0.3156], ["As", 0.3858, 0.375, 0.3156], ["As", 0.1142, 0.625, 0.3156], ["As", 0.3858, 0.875, 0.3156], ["As", 0.6142, 0.125, 0.3156], ["As", 0.8858, 0.375, 0.3156], ["As", 0.6142, 0.625, 0.3156], ["As", 0.8858, 0.875, 0.3156], ["Al", 0.0, 0.0, 0.2705], ["In", 0.25, 0.25, 0.2705], ["Al", 0.0, 0.5, 0.2705], ["In", 0.25, 0.75, 0.2705], ["Al", 0.5, 0.0, 0.2705], ["In", 0.75, 0.25, 0.2705], ["Al", 0.5, 0.5, 0.2705], ["In", 0.75, 0.75, 0.2705], ["As", 0.1142, 0.375, 0.2254], ["As", 0.3858, 0.125, 0.2254], ["As", 0.1142, 0.875, 0.2254], ["As", 0.3858, 0.625, 0.2254], ["As", 0.6142, 0.375, 0.2254], ["As", 0.8858, 0.125, 0.2254], ["As", 0.6142, 0.875, 0.2254], ["As", 0.8858, 0.625, 0.2254], ["Al", 0.0, 0.25, 0.1803], ["In", 0.25, 0.0, 0.1803], ["Al", 0.0, 0.75, 0.1803], ["In", 0.25, 0.5, 0.1803], ["Al", 0.5, 0.25, 0.1803], ["In", 0.75, 0.0, 0.1803], ["Al", 0.5, 0.75, 0.1803], ["In", 0.75, 0.5, 0.1803], ["As", 0.1142, 0.125, 0.1353], ["As", 0.3858, 0.375, 0.1353], ["As", 0.1142, 0.625, 0.1353], ["As", 0.3858, 0.875, 0.1353], ["As", 0.6142, 0.125, 0.1353], ["As", 0.8858, 0.375, 0.1353], ["As", 0.6142, 0.625, 0.1353], ["As", 0.8858, 0.875, 0.1353], ["Al", 0.0004, 1.0, 0.0895], ["In", 0.244, 0.2568, 0.0894], ["Al", 0.0071, 0.4939, 0.0886], ["In", 0.2491, 0.7486, 0.0886], ["Al", 0.4926, 0.0093, 0.0912], ["In", 0.7552, 0.2465, 0.0894], ["Al", 0.492, 0.5049, 0.0911], ["In", 0.7493, 0.7527, 0.0917], ["As", 0.1192, 0.3765, 0.0368], ["As", 0.3915, 0.1457, 0.0442], ["As", 0.1079, 0.8741, 0.0422], ["As", 0.4016, 0.645, 0.0437], ["As", 0.6054, 0.3702, 0.0492], ["As", 0.8937, 0.1256, 0.0422], ["As", 0.6079, 0.8827, 0.0507], ["As", 0.8833, 0.6184, 0.047], ["Al", 0.0029, 0.2325, 0.9882], ["In", 0.2411, 0.0259, 0.0076], ["Al", 0.9648, 0.7624, 0.0006], ["In", 0.3042, 0.4805, 0.0048], ["Al", 0.4939, 0.2836, 0.9924], ["In", 0.7511, 0.9906, 0.004], ["Al", 0.528, 0.7972, 0.9878], ["In", 0.6928, 0.5457, 0.0137], ["O", 0.2586, 0.3697, 0.6671], ["Ta", 0.1561, 0.6562, 0.8104], ["O", 0.6312, 0.7394, 0.6996], ["Si", 0.3361, 0.8914, 0.9331], ["Si", 0.302, 0.2811, 0.6302], ["O", 0.1965, 0.3172, 0.8193], ["O", 0.9242, 0.5232, 0.6636], ["Si", 0.7907, 0.4868, 0.7531], ["Ta", 0.1298, 0.2913, 0.6907], ["N", 0.6639, 0.5677, 0.475], ["N", 0.0935, 0.3839, 0.7353], ["O", 0.4763, 0.7813, 0.6462], ["N", 0.7565, 0.3989, 0.7158], ["O", 0.2688, 0.736, 0.6542], ["O", 0.5235, 0.1657, 0.9623], ["Ta", 0.6577, 0.1295, 0.8428], ["O", 0.0214, 0.1561, 0.4893], ["Ta", 0.6904, 0.4179, 0.4975], ["N", 0.4344, 0.3472, 0.8306], ["O", 0.4254, 0.6141, 0.9136], ["N", 0.1359, 0.7179, 0.866], ["O", 0.9867, 0.3803, 0.8468], ["Ta", 0.0176, 0.2555, 0.6048], ["Ta", 0.3946, 0.0297, 0.5183], ["Si", 0.6043, 0.1215, 0.9266], ["Ta", 0.4475, 0.0633, 0.779], ["N", 0.7045, 0.53, 0.794], ["O", 0.2748, 0.0182, 0.9341], ["O", 0.6516, 0.0448, 0.5789], ["N", 0.5558, 0.0124, 0.4922], ["Si", 0.7153, 0.8487, 0.7037], ["O", 0.3362, 0.3683, 0.7559], ["O", 0.7923, 0.7796, 0.8021], ["N", 0.9792, 0.2724, 0.6635], ["O", 0.1608, 0.2798, 0.9045], ["O", 0.3891, 0.9417, 0.5645], ["N", 0.1681, 0.2372, 0.6149], ["O", 0.241, 0.0716, 0.4958], ["O", 0.324, 0.6933, 0.8304], ["Ta", 0.309, 0.0537, 0.6876], ["N", 0.4672, 0.1737, 0.5355], ["O", 0.3191, 0.9588, 0.6414], ["N", 0.6698, 0.252, 0.4899], ["Si", 0.7579, 0.914, 0.7891], ["O", 0.8466, 0.8098, 0.7091], ["Si", 0.3803, 0.635, 0.5342], ["O", 0.8313, 0.827, 0.9892], ["O", 0.3776, 0.5058, 0.5481], ["N", 0.5669, 0.7499, 0.8125], ["Ta", 0.3691, 0.5265, 0.7411], ["O", 0.3816, 0.9047, 0.4714], ["O", 0.0828, 0.087, 0.8605], ["Ta", 0.8183, 0.2112, 0.9077], ["O", 0.4038, 0.8755, 0.9758], ["O", 0.0205, 0.4758, 0.9202], ["Ta", 0.7183, 0.925, 0.6058], ["O", 0.3314, 0.164, 0.7929], ["O", 0.8019, 0.0835, 0.516], ["O", 0.2022, 0.804, 0.5837], ["O", 0.0948, 0.6028, 0.5742], ["Ta", 0.8653, 0.4632, 0.9418], ["N", 0.6076, 0.5273, 0.8698], ["O", 0.691, 0.451, 0.9524], ["O", 0.8987, 0.3469, 0.9784], ["N", 0.5971, 0.6567, 0.9699], ["N", 0.8269, 0.3755, 0.8946], ["N", 0.5614, 0.0372, 0.8861], ["Ta", 0.8483, 0.3824, 0.6691], ["O", 0.6951, 0.5593, 0.6027], ["O", 0.0287, 0.7214, 0.955], ["N", 0.7744, 0.3475, 0.6197], ["Si", 0.7632, 0.6766, 0.6], ["O", 0.013, 0.7057, 0.7904], ["O", 0.6875, 0.916, 0.7463], ["Si", 0.9138, 0.7372, 0.8239], ["O", 0.2495, 0.6777, 0.5188], ["O", 0.4719, 0.5455, 0.7841], ["Ta", 0.3524, 0.8241, 0.61], ["Ta", 0.0303, 0.8064, 0.9062], ["N", 0.433, 0.0432, 0.7232], ["Ta", 0.2948, 0.6894, 0.8903], ["Si", 0.4949, 0.7149, 0.6902], ["Ta", 0.6319, 0.1237, 0.5229], ["O", 0.6726, 0.777, 0.589], ["N", 0.4082, 0.8424, 0.8912], ["N", 0.8332, 0.1409, 0.8547], ["Si", 0.7148, 0.4304, 0.5854], ["N", 0.059, 0.9526, 0.926], ["O", 0.2182, 0.9156, 0.714], ["Ta", 0.0511, 0.3422, 0.7889], ["O", 0.8331, 0.7101, 0.6404], ["Si", 0.9342, 0.1, 0.5225], ["Ta", 0.9609, 0.0788, 0.8227], ["Ta", 0.126, 0.4169, 0.8818], ["Ta", 0.8281, 0.4461, 0.839], ["O", 0.071, 0.7116, 0.6993], ["Ta", 0.919, 0.6732, 0.6907], ["O", 0.3629, 0.1783, 0.655], ["O", 0.6333, 0.8757, 0.9576], ["N", 0.4138, 0.7806, 0.7281], ["O", 0.9645, 0.1733, 0.9356], ["O", 0.8576, 0.6004, 0.7368], ["O", 0.0473, 0.7595, 0.5246], ["Ta", 0.4236, 0.7644, 0.7867], ["N", 0.8655, 0.9126, 0.5853], ["N", 0.677, 0.9707, 0.8261], ["O", 0.7977, 0.8175, 0.4985], ["N", 0.4495, 0.4192, 0.9677], ["O", 0.8224, 0.6207, 0.9477], ["O", 0.698, 0.3315, 0.8249], ["O", 0.4485, 0.6576, 0.4927], ["N", 0.4253, 0.9191, 0.8087], ["Ta", 0.5413, 0.8859, 0.8594], ["O", 0.6103, 0.3906, 0.5559], ["O", 0.8641, 0.8196, 0.9107], ["O", 0.0079, 0.3954, 0.5762], ["N", 0.4475, 0.5771, 0.6954], ["Si", 0.1514, 0.7138, 0.5523], ["O", 0.296, 0.3197, 0.507], ["O", 0.959, 0.144, 0.5689], ["Ta", 0.9655, 0.5299, 0.5506], ["N", 0.9991, 0.1918, 0.7861], ["O", 0.129, 0.5092, 0.8212], ["O", 0.8793, 0.9789, 0.7862], ["N", 0.8559, 0.6153, 0.8478], ["O", 0.1314, 0.1497, 0.9783], ["O", 0.7336, 0.0922, 0.9471], ["O", 0.3799, 0.3285, 0.5945], ["O", 0.7065, 0.9326, 0.6641], ["O", 0.5079, 0.4158, 0.4895], ["Ta", 0.5446, 0.5238, 0.9361], ["Ta", 0.6818, 0.6545, 0.8376], ["O", 0.8931, 0.4241, 0.7831], ["Ta", 0.7437, 0.7653, 0.9409], ["O", 0.2377, 0.7887, 0.933], ["N", 0.2526, 0.6474, 0.7569], ["O", 0.2375, 0.527, 0.8948], ["O", 0.6571, 0.7681, 0.8844], ["O", 0.9644, 0.846, 0.8481], ["Ta", 0.1198, 0.0958, 0.9199], ["Si", 0.3264, 0.3026, 0.8007], ["N", 0.6558, 0.2258, 0.8955], ["O", 0.8051, 0.4545, 0.5449], ["O", 0.9975, 0.97, 0.5161], ["O", 0.4131, 0.7145, 0.5722], ["Ta", 0.5644, 0.4323, 0.8223], ["O", 0.8643, 0.6688, 0.5633], ["O", 0.1841, 0.1492, 0.7075], ["Ta", 0.2324, 0.7622, 0.7075], ["Ta", 0.4227, 0.3479, 0.5375], ["Ta", 0.9074, 0.837, 0.5363], ["O", 0.005, 0.5198, 0.4974], ["O", 0.5709, 0.1588, 0.7938], ["O", 0.8343, 0.3955, 0.4639]]}, "definitions": "The barrier for holes is the channel's valence edge less the insulator's, and that for electrons is the insulator's conduction edge less the channel's. By our own rule, the glass's valence edge passes over one filled level for every 20 anions, which in oxides usually puts it 0.2 to 0.7 eV under the highest, and with nitrogen can put it further. Its conduction edge passes over up to as many empty levels that are spread over fewer than ten atoms.", "run_times": ["r²SCAN and HSE06 on the channel's crystal in our DFT code (8 atoms): 322 s on 16 vCPUs (Intel Xeon).", "melt, quench and vibrations of the glass with PET-MAD, 6 runs (104 atoms): 2,142 to 2,829 s each on 4 vCPUs (AMD EPYC).", "r²SCAN relaxation of the glass in our DFT code, 6 runs (104 atoms): 184 to 1,040 s each on 16 vCPUs (AMD EPYC, Intel Xeon).", "levels of the glass in our DFT code, once with HSE06 and twice with dielectric-dependent PBE0, 6 runs (104 atoms): 223 to 390 s each on 16 vCPUs (AMD EPYC, Intel Xeon).", "melt and quench of the insulator on the channel with PET-MAD, 10 runs (242 atoms): 664 to 1,554 s each on 16 vCPUs (AMD EPYC, Intel Xeon).", "r²SCAN relaxation of the stack in our DFT code, 10 runs (242 atoms): 220 to 844 s each on 16 vCPUs (AMD EPYC, Intel Xeon)."]}